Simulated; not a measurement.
{"formula": "Y8CSe3S3", "space_group": "R-3m", "property": "plasma frequency and Fermi velocity", "method": {"name": "r²SCAN", "program": "The DFT code and BoltzTraP2 26.3.1", "known_error": "In our tests on 28 metals, its plasma frequencies missed the measured ones by 13% in the median and were mostly too high, most of all in the magnets Fe and FeSn, at 1.7 and 2.6 times the measured."}, "notes": ["BoltzTraP2 interpolated the bands from 1156 irreducible k-points. The sums over the Fermi surface are at 300 K, without spin–orbit coupling. The plasma frequency is Drude's, unscreened. All electrons are taken to have one mean free path λ, which isn't calculated. Correlations that make electrons heavier are left out."], "structure": {"cell": {"a": 7.841, "c": 19.666}, "sites": [["Y", "6c", 0, 0, 0.2577], ["Y", "18h", 0.1538, 0.8462, 0.0719], ["C", "3a", 0, 0, 0], ["Se", "9d", 0.5, 0, 0.5], ["S", "9e", 0.5, 0, 0]], "relaxed_in": "r²SCAN", "starting_structure": "a calculated one from the Alexandria database"}, "values": {"plasma_frequency_eV": 2.55, "rms_fermi_velocity_1e5_m_per_s": 3.58, "resistivity_times_mean_free_path_1e-16_ohm_m2": 29.6, "lowest_plasma_frequency_eV": 2.02, "highest_plasma_frequency_eV": 2.78, "resistivity_times_mean_free_path_along_best_axis_1e-16_ohm_m2": 25.2, "resistivity_times_mean_free_path_along_worst_axis_1e-16_ohm_m2": 45.5}, "ground_state": {"method": "r²SCAN", "program": "dft", "energy_above_hull_meV_per_atom": 28, "magnetic_order": "none"}, "notes_on_the_results": {"notes": ["The plasma frequency is 2.78 eV in the ab plane and 2.02 along c, with a root mean square of 2.55. On their own k-mesh, these sums have 0.45 states per eV and atom at the Fermi level.", "The resistivity times λ is 25.2 × 10⁻¹⁶ Ω m² in the ab plane and 45.5 along c, with a harmonic mean of 29.6."]}, "run_times": {"this_property": ["r²SCAN single point with band energies, 9 runs (15 atoms, 5×5×5 k-mesh): from 10 s (bands at 32 k-points) to 53 s (bands at 1,156 k-points) on 16 vCPUs (AMD EPYC), summing to 4.0 min.", "BoltzTraP2, band interpolation and Boltzmann transport, 5 runs (15 atoms, 5 bands): from 3 s (80 irreducible k-points) to 10 s (1,156 irreducible k-points) on 4 vCPUs (AMD EPYC), summing to 26 s.", "Together these used 66 vCPU-minutes."]}}